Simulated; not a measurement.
{"formula": "Co2Zn11", "space_group": "I-43m", "property": "phonon-limited electrical resistivity", "method": {"name": "An attempt at harmonic phonons and their coupling to the electrons by linear response in r²SCAN, without spin–orbit coupling, and then at the Boltzmann equation, whose result our own script scales to the converged plasma energy", "program": "dft", "known_error": "In our tests it gave 0.35 to 1.6 times the measured resistivities of 37 compounds, and typically 0.85 times."}, "notes": ["The remaining notes are on the crystal's structure and ground state.", "r²SCAN can give a metal moments that are too large, or that the real one lacks, and can choose the wrong order."], "caution": "Some of these results are doubtful; see the notes after them.", "structure": {"cell": {"a": 8.837}, "sites": [["Co", "8c", 0.1727, 0.1727, 0.1727], ["Zn", "8c", 0.3964, 0.3964, 0.3964], ["Zn", "12e", 0.3552, 0, 0], ["Zn", "24g", 0.1949, 0.1949, 0.4524]], "relaxed_in": "r²SCAN", "starting_structure": "a measured one from the Crystallography Open Database"}, "values": {"resistivity_300K_microohm_cm": null}, "ground_state": {"method": "r²SCAN", "program": "dft", "energy_above_hull_meV_per_atom": 0, "magnetic_order": "ferromagnetic"}, "notes_on_the_results": {"notes": ["No value is given. The ground state has moments, which a run in PBEsol didn't keep, and this calculation is of the crystal without them.", "The run's numbers follow all the same. They may be far off.", "The DFT code relaxed the crystal again in r²SCAN, where its volume is 0.7% smaller. Linear response gave its harmonic phonons and their coupling to the electrons, on a mesh that stands for a supercell 15 Å wide. The electrons' smearing of 0.4 eV, with which the phonons were calculated, can hide a weak charge-density wave. For the sums over the Fermi surface, the phonons and their coupling were interpolated onto a much denser mesh.", "By the Boltzmann equation, phonons give a perfect crystal 29.7 μΩ cm at 300 K.", "Carriers, in r²SCAN: a plasma energy of 3.30 eV, 0.37 states per eV per atom at the Fermi level, and a root mean square speed of 0.39 × 10⁶ m/s.", "Scattering: λ = 0.26, and λ_tr = 0.27 with each collision counted by how much it turns the current. Half of λ_tr comes from phonons under 17.1 meV. The lifetime, by Drude's formula, is 15.1 fs.", "In μΩ cm, the resistivity is 1207 λ_tr over the square of the plasma energy in eV, times 0.96 for how fully 300 K excites the phonons, and times 1.04 for the rest: the current favours the states that scatter least, and the bands change within kT of the Fermi level. With only the temperature and the phonons' excitation changed, as in Ziman's formula, it rises by 0.360% per K at 300 K, and falls to 4.72 μΩ cm at 77 K, where that formula errs high. Half of the resistivity at 77 K comes from phonons under 14.2 meV.", "The mean free path, weighted by the current, is 6.36 nm. A square wire 8 nm wide along an edge of the cubic cell would have 55.9 μΩ cm, if its walls scatter every electron diffusely. Wires in other directions may differ: in our two tests on cubic metals, they gave up to 7% more in NiAl, and about twice as much in ReO₃.", "By Drude's formula, the resistivity is scaled from the plasma energy on the Fermi surface's mesh to the converged one. The mean free path isn't scaled, and its change with the mesh isn't given. With an eighth of the points on the mesh for the Fermi surface, the resistivity comes out within 1%, and the wire's differs by under 1%. The full mesh's density of states is within 3% of the converged one. The phonons' own mesh wasn't refined."]}, "run_times": {"this_property": ["r²SCAN single point (26 atoms, 3×3×3 k-mesh): 16 s on 4 vCPUs (Intel Xeon).", "r²SCAN single point (26 atoms, 7×7×7 k-mesh): 17 s on 16 vCPUs (AMD EPYC).", "r²SCAN relaxation (26 atoms, 5×5×5 k-mesh, 5 steps): 14 s on 16 vCPUs (Intel Xeon).", "r²SCAN DFPT electron–phonon coupling with its ground state, Boltzmann resistivity and Eliashberg equations (26 atoms, 4×4×4 k-mesh, 2×2×2 q-mesh, 12×12×12 fine k- and q-mesh): 48 min on 60 vCPUs (AMD EPYC).", "Together these used 48 vCPU-hours."]}}